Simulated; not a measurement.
{"material": "amorphous SiO₂/largely crystalline HfO₂ with an oxide layer of 75% Eu and 25% La", "family": "dipole layers between amorphous silica and largely crystalline hafnia", "design": {"dopant": "Eu", "codopant": "La", "share": 25}, "added_cations_1e14_per_cm2": {"Eu": 5.44, "La": 1.81}, "method": "Learned potentials made this structure. NEP89 quenched the two films, and PET-MAD relaxed them, and then, with every mass set to 25 u, melted the middle of the stack at 5000 K, held it at 3200 K for 4.5 ps, cooled it to 1400 K in 9 ps and then to 100 K, and relaxed it. r²SCAN in VASP at 420 eV (PAW, Γ point, dipole correction) then relaxed it for up to 12 steps, towards 0.12 eV/Å. Atoms tagged 0 stayed where the potentials put them, and those tagged 2 moved as one body. A threshold shift is the vacuum step of a blank, which is the same stack with a layer of HfO₂, less this stack's. The learned potential is poor for open 4f shells, so it melted Y in place of Eu, and only the DFT relaxation tells the two apart. There Eu is trivalent, with its 4f electrons held in the core, so their levels are left out of the gap. Our DFT code has no PAW file of Eu, Gd or Yb with 4f in the core, so VASP calculated these cells. The undoped ones are our DFT code's.", "check_against_measurements": "This method missed its check: for six elements, differences between mean shifts were 0.32 V off, where 0.25 was allowed and predicting no change gives 0.44. That supports a large change's direction, and not its size. The other quantities are unchecked. No measured shift was compared for Eu.", "limits": "There is no silicon channel, gate metal or fixed charge, and the layer was put at the interface by hand. The potentials have no explicit long-range electrostatics. PET-MAD's energies favour large dipoles more than r²SCAN's do, so it probably exaggerates differences between layers. The slab's free faces can set its gap. The melt's height is fixed by an assumed volume for each oxide, which the added thickness mostly repeats.", "note": "This is one small glass. Its step scatters from glass to glass by 0.6 to 1.2 V, depending on the layer, so only the mean of many is a prediction. A state's shares are of its weight inside VASP's PAW spheres, and another division would give other shares.", "zero_of_the_shifts": "The blank only adds HfO₂ to HfO₂, which should shift nothing, yet its vacuum step lies 0.26 ± 0.05 V from that of the stack with no layer, for an unknown cause. So the zero of these shifts is unsure by about that much, and those from the blank were mostly more negative than the measured ones.", "threshold_shift_of_all_cells_V": {"mean": -0.453, "standard_error": 0.068, "cells": 128, "mean_from_the_stack_with_no_layer": -0.188}, "r2SCAN": {"vacuum_step_hafnia_less_silica_eV": -1.812, "slab_gap_eV": 4.116, "highest_filled_state_shares": {"O": 0.97, "Si": 0.0, "Hf": 0.0, "Eu": 0.0, "La": 0.02}, "lowest_empty_state_shares": {"O": 0.16, "Si": 0.01, "Hf": 0.71, "Eu": 0.12, "La": 0.01}, "threshold_shift_V": 1.264, "largest_force_left_eV_per_angstrom": 0.323, "dopants": {"Eu": {"effective_coordination_number": 5.6, "oxygen_bond_angstrom": 2.308, "share_of_its_oxygens_on_Si": 0.48, "share_of_its_oxygens_on_Hf": 0.65}, "La": {"effective_coordination_number": 5.13, "oxygen_bond_angstrom": 2.409, "share_of_its_oxygens_on_Si": 0.67, "share_of_its_oxygens_on_Hf": 0.42}}, "Si_O_Si_bridges": 41, "oxygens_on_one_Si": 15, "O_O_bonds": 0}, "structure_from_the_learned_potentials": {"cell_angstrom": [10.5, 10.5, 29.0], "elements": "O O Si Si O O O O O Si O O O Si Si Si O O Si O Si O O Si O Si O Si O O O O O O O Si Si O Si O Si Si Si O O O Si Si O Si O O O O Si O O Si O O O O O O Si O O O O O Si O Hf O O O O Hf Hf Hf O O O O O Hf O Hf O Hf O O O O Hf Hf O O Hf O O O Hf Hf Hf O O O O Hf O O Hf O O Hf Hf O O O O O O O O Hf O Hf O O O O Hf O O O Hf Hf O Hf O O Hf O Eu Eu O Eu Eu O O Eu La O O O La O O Eu O O O O", "tags": "01011100010100111110101100111011011000000010000101000001101110110101001122121222111121212111222212121112122211222112112212211112111212212221121211111111111111111111", "positions_angstrom": [[4.548, 9.423, 6.163], [9.684, 3.553, 9.302], [1.286, 8.733, 8.772], [1.463, 1.058, 9.743], [6.17, 2.976, 13.849], [3.728, 2.064, 13.772], [8.358, 1.677, 8.333], [8.595, 7.397, 7.626], [8.01, 4.345, 7.438], [4.236, 5.539, 9.961], [7.079, 8.586, 5.673], [0.358, 1.647, 10.88], [4.397, 6.359, 8.55], [4.321, 5.8, 7.053], [7.283, 0.106, 13.424], [5.911, 9.526, 15.912], [8.853, 6.028, 9.87], [0.813, 4.04, 11.278], [10.043, 3.098, 10.79], [0.946, 1.65, 8.315], [9.329, 7.312, 9.08], [2.76, 8.645, 8.084], [5.852, 1.452, 9.524], [5.164, 2.062, 12.922], [8.089, 6.135, 5.447], [7.242, 4.876, 6.094], [7.999, 10.015, 12.112], [4.409, 2.336, 9.758], [7.054, 9.509, 14.669], [6.336, 0.711, 5.191], [5.287, 6.034, 11.044], [4.858, 2.574, 11.454], [6.229, 2.314, 7.23], [4.472, 3.985, 9.57], [2.524, 4.635, 12.947], [0.662, 1.818, 6.704], [0.393, 9.435, 6.097], [3.767, 2.085, 8.165], [6.037, 2.273, 5.633], [2.039, 2.406, 6.128], [8.977, 3.139, 7.902], [6.831, 1.205, 8.231], [0.368, 7.726, 13.246], [0.237, 0.528, 5.798], [6.647, 10.227, 7.61], [4.456, 2.57, 5.492], [3.451, 2.866, 6.748], [8.772, 8.693, 11.605], [1.895, 8.942, 5.656], [1.72, 5.34, 11.706], [9.952, 2.892, 6.619], [6.951, 3.549, 5.121], [3.434, 4.455, 7.03], [9.718, 8.455, 5.504], [8.378, 7.651, 6.039], [8.201, 1.234, 14.067], [2.837, 1.699, 10.4], [3.227, 8.516, 6.51], [10.329, 8.823, 12.184], [2.695, 5.788, 10.527], [0.736, 6.463, 12.28], [3.613, 6.975, 6.183], [6.483, 1.813, 18.059], [4.928, 5.445, 15.64], [6.135, 9.835, 6.113], [8.913, 8.632, 9.988], [0.512, 7.299, 8.949], [7.92, 7.454, 12.229], [0.296, 9.447, 7.71], [5.799, 5.492, 6.487], [4.732, 6.799, 16.504], [1.455, 9.93, 9.894], [1.557, 0.026, 22.349], [5.392, 8.78, 21.87], [3.763, 5.215, 18.309], [0.188, 0.03, 23.822], [0.11, 2.879, 14.219], [9.394, 1.775, 23.449], [1.556, 7.026, 22.348], [9.394, 8.774, 23.452], [3.867, 2.016, 18.088], [6.808, 5.079, 18.236], [0.586, 5.472, 15.704], [4.093, 0.125, 19.938], [5.437, 7.029, 23.828], [0.049, 7.281, 16.087], [8.248, 0.025, 23.877], [5.295, 5.349, 19.707], [2.669, 1.776, 22.065], [10.469, 5.328, 19.85], [1.229, 10.492, 19.967], [8.498, 3.489, 16.172], [0.189, 7.029, 23.822], [8.248, 3.526, 23.876], [4.141, 8.774, 23.453], [6.805, 7.026, 22.354], [5.362, 7.114, 17.972], [0.141, 5.282, 21.865], [10.435, 1.734, 19.705], [7.917, 1.776, 22.066], [3.933, 6.966, 20.188], [1.292, 3.467, 20.25], [8.456, 3.195, 14.061], [1.556, 3.526, 22.348], [4.965, 8.692, 19.801], [8.248, 7.025, 23.879], [5.437, 0.028, 23.826], [7.917, 5.277, 22.065], [2.591, 3.607, 16.233], [5.194, 1.847, 19.761], [7.919, 8.775, 22.066], [5.437, 3.528, 23.828], [4.141, 5.275, 23.454], [4.081, 3.55, 20.086], [1.185, 2.036, 18.072], [4.142, 1.775, 23.455], [7.853, 0.121, 18.6], [6.497, 7.14, 20.221], [0.142, 8.78, 21.865], [5.391, 5.281, 21.871], [8.636, 6.797, 16.383], [0.188, 3.527, 23.82], [2.996, 3.527, 23.876], [6.56, 10.453, 20.137], [6.594, 9.413, 17.403], [7.782, 3.37, 18.175], [6.635, 3.429, 20.174], [6.806, 0.025, 22.354], [3.45, 8.75, 18.443], [9.355, 3.726, 19.391], [9.277, 6.89, 19.647], [2.996, 0.026, 23.877], [2.583, 6.943, 18.593], [0.141, 1.781, 21.863], [2.67, 8.776, 22.062], [1.191, 5.195, 18.276], [9.393, 5.276, 23.45], [6.805, 3.526, 22.354], [5.39, 1.781, 21.87], [2.626, 3.584, 18.631], [1.262, 7.087, 20.218], [2.996, 7.026, 23.875], [10.344, 8.744, 19.662], [2.669, 5.276, 22.064], [7.605, 7.227, 18.21], [2.671, 5.484, 14.994], [5.46, 7.955, 15.551], [7.531, 7.016, 14.406], [0.312, 3.376, 16.342], [8.974, 9.012, 18.184], [0.876, 8.132, 17.84], [2.658, 0.184, 18.308], [4.803, 2.611, 15.923], [9.263, 0.057, 20.116], [7.892, 5.074, 13.634], [9.091, 1.622, 18.112], [7.36, 5.24, 11.283], [5.801, 0.561, 12.966], [8.857, 3.201, 11.86], [1.841, 2.524, 12.777], [3.109, 7.026, 16.516], [9.604, 7.679, 14.292], [1.493, 7.754, 14.422], [4.859, 0.215, 15.896]]}, "structure_after_r2SCAN": {"cell_angstrom": [10.5, 10.5, 29.0], "elements": "O O Si Si O O O O O Si O O O Si Si Si O O Si O Si O O Si O Si O Si O O O O O O O Si Si O Si O Si Si Si O O O Si Si O Si O O O O Si O O Si O O O O O O Si O O O O O Si O Hf O O O O Hf Hf Hf O O O O O Hf O Hf O Hf O O O O Hf Hf O O Hf O O O Hf Hf Hf O O O O Hf O O Hf O O Hf Hf O O O O O O O O Hf O Hf O O O O Hf O O O Hf Hf O Hf O O Hf O Eu Eu O Eu Eu O O Eu La O O O La O O Eu O O O O", "tags": "01011100010100111110101100111011011000000010000101000001101110110101001122121222111121212111222212121112122211222112112212211112111212212221121211111111111111111111", "positions_angstrom": [[4.548, 9.423, 6.163], [9.72, 3.553, 9.281], [1.286, 8.733, 8.772], [1.444, 1.008, 9.707], [6.424, 3.144, 13.534], [4.115, 2.013, 13.917], [8.358, 1.677, 8.333], [8.595, 7.397, 7.626], [8.01, 4.345, 7.438], [4.31, 5.547, 9.967], [7.079, 8.586, 5.673], [0.399, 1.617, 10.85], [4.397, 6.359, 8.55], [4.321, 5.8, 7.053], [7.636, 0.189, 13.469], [6.363, 9.475, 15.982], [8.838, 6.036, 9.865], [1.045, 3.999, 11.106], [10.209, 3.115, 10.737], [0.946, 1.65, 8.315], [9.338, 7.314, 9.077], [2.76, 8.645, 8.084], [5.863, 1.468, 9.536], [5.421, 2.059, 12.874], [8.089, 6.135, 5.447], [7.242, 4.876, 6.094], [8.454, 10.084, 12.227], [4.392, 2.298, 9.728], [7.436, 9.621, 14.721], [6.336, 0.711, 5.191], [5.431, 5.962, 11.022], [4.654, 2.362, 11.497], [6.229, 2.314, 7.23], [4.427, 3.954, 9.666], [2.817, 4.565, 12.748], [0.662, 1.818, 6.704], [0.393, 9.435, 6.097], [3.767, 2.085, 8.165], [6.037, 2.273, 5.633], [2.039, 2.406, 6.128], [8.977, 3.139, 7.902], [6.831, 1.205, 8.231], [0.765, 7.727, 13.176], [0.237, 0.528, 5.798], [6.647, 10.227, 7.61], [4.456, 2.57, 5.492], [3.451, 2.866, 6.748], [9.083, 8.714, 11.631], [1.895, 8.942, 5.656], [1.866, 5.306, 11.642], [9.952, 2.892, 6.619], [6.951, 3.549, 5.121], [3.434, 4.455, 7.03], [9.718, 8.455, 5.504], [8.378, 7.651, 6.039], [8.412, 1.387, 14.174], [2.845, 1.601, 10.32], [3.227, 8.516, 6.51], [10.696, 8.752, 12.056], [2.798, 5.941, 10.519], [0.831, 6.303, 12.359], [3.613, 6.975, 6.183], [7.188, 1.683, 17.944], [5.63, 5.38, 15.546], [6.135, 9.835, 6.113], [9.004, 8.65, 10.01], [0.512, 7.299, 8.949], [8.264, 7.497, 12.339], [0.296, 9.447, 7.71], [5.799, 5.492, 6.487], [5.347, 6.688, 16.453], [1.455, 9.901, 9.897], [2.276, -0.085, 22.202], [6.111, 8.669, 21.723], [4.455, 5.144, 18.192], [0.908, -0.081, 23.675], [0.565, 2.874, 14.125], [10.114, 1.664, 23.303], [2.276, 6.915, 22.201], [10.114, 8.663, 23.305], [4.604, 2.032, 17.965], [7.403, 4.946, 18.118], [1.295, 5.464, 15.55], [4.833, 0.052, 19.685], [6.156, 6.918, 23.681], [0.779, 7.266, 15.98], [8.968, -0.086, 23.731], [5.954, 5.272, 19.597], [3.388, 1.665, 21.919], [11.172, 5.269, 19.724], [1.946, 10.406, 19.754], [9.066, 3.465, 16.113], [0.909, 6.918, 23.676], [8.968, 3.415, 23.73], [4.861, 8.664, 23.306], [7.525, 6.915, 22.207], [6.021, 7.01, 17.895], [0.861, 5.171, 21.718], [11.2, 1.6, 19.559], [8.636, 1.665, 21.919], [4.634, 6.868, 20.079], [1.98, 3.372, 20.12], [9.055, 3.236, 14.012], [2.276, 3.415, 22.202], [5.662, 8.605, 19.67], [8.968, 6.914, 23.732], [6.157, -0.083, 23.68], [8.637, 5.166, 21.918], [3.287, 3.598, 16.174], [5.898, 1.768, 19.629], [8.639, 8.664, 21.919], [6.157, 3.417, 23.681], [4.86, 5.164, 23.307], [4.785, 3.47, 19.977], [1.91, 1.972, 17.938], [4.861, 1.664, 23.308], [8.561, 0.041, 18.503], [7.187, 7.015, 20.118], [0.862, 8.669, 21.719], [6.11, 5.17, 21.724], [9.458, 6.591, 16.359], [0.908, 3.416, 23.674], [3.716, 3.416, 23.73], [7.286, 10.343, 20.04], [7.179, 9.328, 17.407], [8.438, 3.279, 18.079], [7.385, 3.283, 20.057], [7.526, -0.086, 22.208], [4.139, 8.621, 18.365], [10.1, 3.741, 19.085], [10.007, 6.855, 19.583], [3.716, -0.085, 23.73], [3.27, 6.85, 18.498], [0.861, 1.67, 21.717], [3.39, 8.665, 21.915], [1.887, 5.126, 18.152], [10.112, 5.165, 23.304], [7.525, 3.415, 22.207], [6.11, 1.67, 21.723], [3.318, 3.514, 18.515], [1.975, 6.991, 20.096], [3.715, 6.915, 23.729], [11.069, 8.692, 19.519], [3.388, 5.165, 21.917], [8.324, 7.119, 18.127], [3.358, 5.38, 14.772], [6.008, 7.909, 15.539], [8.092, 7.014, 14.541], [0.907, 3.399, 16.318], [9.69, 8.963, 18.025], [1.585, 8.069, 17.728], [3.451, 0.093, 17.9], [5.444, 2.656, 15.833], [9.98, -0.043, 19.995], [8.377, 5.077, 13.715], [9.798, 1.546, 18.033], [7.533, 5.278, 11.463], [6.165, 0.606, 12.931], [9.094, 3.261, 11.873], [2.348, 2.392, 12.551], [3.728, 6.922, 16.413], [10.138, 7.901, 14.369], [2.039, 7.75, 14.196], [5.191, 0.051, 16.09]]}, "run_times": ["melt and quench of 2 cells with the learned potential PET-MAD, 64 runs (164 atoms): 1,841 to 7,386 s each on 4 vCPUs (AMD EPYC, Intel Xeon).", "r²SCAN relaxation in VASP, 128 runs (164 atoms): 1,684 to 7,032 s each on 16 vCPUs (AMD EPYC, Intel Xeon).", "HSE06 single point in VASP, 4 runs (164 atoms): 1,469 to 5,395 s each on 16 vCPUs (AMD EPYC, Intel Xeon)."]}